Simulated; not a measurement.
{"formula": "AgInTiS3", "space_group": "Cmcm", "property": "refractive index and optical absorption", "method": {"name": "r²SCAN by independent particles, moved to HSE06's gap, without excitons, local fields, phonons or spin–orbit coupling", "program": "dft"}, "notes": ["Optical spectrum by independent particles, in the DFT code with r²SCAN, without excitons, local fields, phonons or spin–orbit coupling. Every transition is moved up by 0.35 eV, which makes the least direct gap 0.42 eV, as in HSE06. That is also its band gap.", "Coordinates of k are in the reciprocal axes of the conventional cell.", "The remaining notes are on the crystal's structure and ground state.", "r²SCAN puts Cu's and Ag's filled d levels too high, so such a compound's gap is typically 0.6 to 1.1 eV too narrow, and can close."], "caution": "Some of these results are doubtful; see the notes after them.", "values": {"refractive_index_at_589_nm": null, "onset_of_direct_absorption_at_1_per_μm_eV": null}, "structure": {"cell": {"a": 3.495, "b": 15.284, "c": 9.709}, "sites": [["Ag", "4c", 0, 0.3066, 0.25], ["In", "4c", 0, 0.6625, 0.25], ["Ti", "4a", 0, 0, 0], ["S", "4c", 0, 0.0356, 0.25], ["S", "8f", 0, 0.3915, 0.0318]], "relaxed_in": "r²SCAN", "starting_structure": "a calculated one from the Open Quantum Materials Database"}, "ground_state": {"method": "r²SCAN", "program": "dft", "energy_above_hull_meV_per_atom": 97, "magnetic_order": "none"}, "notes_on_the_results": {"notes": ["The unshifted direct gap is under 0.15 eV. The dipoles grow as one over that gap, and a shift doesn't shrink them, so the absorption near the edge can be far too high. So none of the figures in these notes is given as a value.", "The transition across r²SCAN's least direct gap, at the zone-boundary point k = (0.5, 0.5, 0), is weak: its Kane energy 2|p|²/m is 0.11 eV, as a mean over polarisations (0.00 along a, 0.00 along b and 0.33 along c). The first one at that point whose mean Kane energy is 1 eV or more lies 0.25 eV higher.", "Averaged over polarisations, absorption reaches 1 per μm (10⁴ cm⁻¹) at 0.42 eV, which is at the band gap of 0.42 eV, and 10 per μm at 1.05 eV. At 589 nm (2.10 eV) it is 52 per μm.", "Some polarisation reaches 1 per μm at 0.42 eV, and at 0.80 eV all of them do, a spread of 0.38 eV. By axis, it is first reached at 0.48 eV along a, 0.67 eV along b and 0.42 eV along c. In between, the strongest absorption falls back to 1.8 per μm, at 0.55 eV.", "Up to 7 eV, the mean ε₂, smoothed by 0.1 eV, has peaks of 19 at 1.8 eV and 7.7 at 5.5 eV.", "With the ions held, the mean permittivity is 18.79 in the static limit, for a long-wave index of 4.33 and a birefringence of 1.007. At 589 nm the mean refractive index is 3.10 (3.08 along a, 3.40 along b and 2.82 along c), with a birefringence of 0.580. That photon's energy lies above the direct gap, so the index there is the real part of a complex one, and can change fast with the wavelength. The mean index doesn't rise from 656 nm to 486, where it is 3.48 and 2.43, so it has no Abbe number.", "Sunlight (AM1.5G) offers 66.8 mA/cm² above the band gap of 0.42 eV, of which a film 500 nm thick on a mirror, with no reflection at its front, absorbs 65.3. With only the radiative loss of a perfect absorber with that gap, the film's efficiency would be 10.5%.", "The shift exceeds the gap that it corrects, so the strength of the absorption near the edge is uncertain."], "on_the_method": {"known_error": "Our tests don't cover a spectrum that fails its checks."}}, "run_times": {"this_property": ["HSE06 single point with band energies, 2 runs (12 atoms, 81 k-points): 26 s (bands at 9 k-points) and 33 s (bands at 7 k-points) on 16 vCPUs (AMD EPYC).", "HSE06 single point (12 atoms, 81 k-points): 19 s on 16 vCPUs (AMD EPYC).", "r²SCAN single point with independent-particle optics (12 atoms, 144 k-points, 122 bands, k·p interpolation between the k-points): 88 s on 4 vCPUs (AMD EPYC).", "r²SCAN single point with independent-particle optics (12 atoms, 144 k-points, 1 k-point for the optics, 26 empty bands): 30 s on 4 vCPUs (AMD EPYC).", "Together these used 29 vCPU-minutes."]}}